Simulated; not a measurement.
{"subject": "Segregation of Zr to the coincidence interface of Cu(111) with N-terminated WC-type TaN(0001)", "series": ["Guests at the coincidence interface of Cu(111) with N-terminated WC-type TaN(0001), in which the guest changes", "Zr at the interfaces of Cu (fcc), in which the other material or the faces that meet changes"], "method": "Plane-wave PAW r²SCAN, at a cutoff of 510 eV, with no spin–orbit coupling, zero-point energy or entropy. The periodic cell has 147 sites and one guest for every 0.66 nm² of the interface, 8.8 Å from its images. Its size is fixed, and its second interface, whose atoms are held, is 14.0 Å away across the Cu. The learned potential PET-MAD proposed forms at the interface from 19 starts. r²SCAN relaxed 3 of those forms, mostly the likeliest to be lowest. The perfect crystal, in a cell of 108 sites, was searched likewise. The starts had the guest both on sites and in holes, and an atom that it replaces goes to the perfect crystal. A guest beside a vacancy wasn't tried, and a large one may lie lower there. Nor was it tried on the sites of the TaN or inside that, where it may lie lower. Relaxations ran to 0.015 eV/Å, looser than the program's default, on 6 k-points with a Gaussian smearing of 0.25 eV. Each energy is a single point on 35 k-points, at a smearing of 0.15 eV, with a search for lower electronic states, extrapolated to no smearing. In those the program solves a few k-points and interpolates to the rest, which isn't its default, and the search's trials take a coarser mesh. The other cells' meshes are about as dense. The other methods are such single points on r²SCAN's lowest structures, scaled to their own volume of Cu: PBEsol (480 eV, lengths × 0.9964) and RPBE (480 eV, lengths × 1.0269). Neighbours are an element's atoms up to 1.25 times as far as its nearest. A segregation energy is a form's energy less that of the guest's lowest form in the perfect crystal, so a negative one means that the interface binds it. Whether the guest would dissolve or precipitate isn't tested.", "known_errors": "In our tests on 6 cases at interfaces, twice the area moved the lowest segregation energy by 0.04 eV on average (8% of the mean size, and at most 0.11 eV), and the change in the work of separation by 0.07 eV on average (8% of the mean size, and at most 0.18 eV). Harder searches on other potentials found a form over 0.05 eV lower, in the bulk or at the interface, in none of 20 random cases, and on the faces in 4 of 20. None of those tests had a compound wire or SiO2. ", "lab_check": "Too few measurements could be compared to pass or fail our segregation energies at interfaces. Against the only one, a loosely measured enthalpy at Al's interface with Al₂O₃, r²SCAN bound the guest too weakly, by 57% of the measured size.", "clean_interface": {"method": "r²SCAN", "surface_cells_of_wire_and_partner": [4, 3], "angle_between_their_shortest_lattice_vectors_deg": 30.0, "wire_strain_percent": 0, "partner_principal_strains_percent": [-0.6, -0.6], "wire_thickness_A": 14.0, "partner_thickness_A": 9.9, "wire_atoms_in_a_full_layer": 12, "wire_atoms_added_at_the_interface": 0, "wires_outer_layers": [{"atoms": 12, "spacing_from_the_partners_first_layer_A": 1.65}], "pairs_across_the_interface": {"Cu-N": {"shortest_A": 1.88, "within_2.44_A": {"pairs_per_nm2": 31.6, "mean_A": 2.1}}, "Cu-Ta": {"shortest_A": 2.92, "within_3.62_A": {"pairs_per_nm2": 40.6, "mean_A": 3.34}}}, "work_of_parting_one_layer_within_the_wire_J_m2": 3.32, "found_by": "learned potentials' searches over translations and the number of the wire's atoms, with the lowest forms relaxed in r²SCAN. The orientation and termination were chosen, and the interface was kept sharp."}, "doubts": ["Some of these results are doubtful; see the notes after them."], "in_the_perfect_crystal": [{"form": "in place of Cu", "r²SCAN": {"site_without_the_guest": {"neighbours": "12 Cu at a mean 2.53 Å", "Voronoi_volume_A3": 11.4}, "guest_to_neighbours_A": {"Cu": [2.63, 2.63, 2.63, 2.63, 2.63, 2.63, 2.63, 2.63, 2.63, 2.63, 2.63, 2.63]}, "guest_Voronoi_volume_A3": 12.9, "largest_move_of_the_host_A": 0.11, "guest_Bader_charge_e": 1.51}}], "at_the_interface": [{"form": "in place of Cu, 0.5 Å from the plane", "such_places_per_nm2": 13.55, "r²SCAN": {"site_without_the_guest": {"neighbours": "2 N at a mean 2.13 Å, 9 Cu at a mean 2.54 Å and 3 Ta at a mean 3.39 Å", "Voronoi_volume_A3": 10.9}, "guest_off_that_site_A": 0.75, "guest_to_neighbours_A": {"N": [2.08, 2.09, 2.19], "Cu": [2.59, 2.67, 2.68, 2.69, 2.7, 2.8, 2.83, 2.88, 2.96]}, "guest_Voronoi_volume_A3": 11.6, "largest_move_of_the_host_A": 0.66, "guest_Bader_charge_e": 1.93, "segregation_energy_eV": -3.09}}, {"form": "in place of Cu, 1.0 Å from the plane (the tightest site)", "such_places_per_nm2": 4.52, "r²SCAN": {"site_without_the_guest": {"neighbours": "1 N at a mean 1.88 Å and 9 Cu at a mean 2.50 Å", "Voronoi_volume_A3": 10.5}, "guest_to_neighbours_A": {"N": [1.94], "Cu": [2.59, 2.6, 2.6, 2.6, 2.6, 2.6, 2.65, 2.65, 2.67]}, "guest_Voronoi_volume_A3": 12.0, "largest_move_of_the_host_A": 0.19, "guest_Bader_charge_e": 1.7, "segregation_energy_eV": -0.12}}, {"form": "in place of Cu, 2.8 Å from the plane (the roomiest site)", "such_places_per_nm2": 4.52, "r²SCAN": {"site_without_the_guest": {"neighbours": "12 Cu at a mean 2.54 Å", "Voronoi_volume_A3": 11.5}, "guest_to_neighbours_A": {"Cu": [2.61, 2.61, 2.61, 2.63, 2.63, 2.63, 2.64, 2.64, 2.64, 2.67, 2.67, 2.67]}, "guest_Voronoi_volume_A3": 12.9, "largest_move_of_the_host_A": 0.14, "guest_Bader_charge_e": 1.54, "segregation_energy_eV": 0.08}}], "lowest_form": {"segregation_energy_eV": {"r²SCAN": -3.09, "PBEsol": -3.01, "RPBE": -3.1}, "agreement": "The methods agree on the sign. In r²SCAN, PBEsol and RPBE the interface binds the guest. They span 0.09 eV, or 3% of the largest."}, "cohesion": {"method": "The cell is parted between its two materials by 13 Å of vacuum, with a dipole correction, and relaxed. The change in the work of separation is the guest's energy on the faces less that in its lowest form at the interface (Rice and Wang's measure), so a positive one strengthens it and a negative one embrittles it. This is ideal brittle parting, with no plasticity, and it matters only as far as the guest gathers there. r²SCAN relaxed 4 of the potential's forms on the faces. The two materials stay joined at the cell's second interface.", "lab_check": "This sort missed its lab check, of the sign of a guest's effect on adhesion. With the guest in the lowest form that counted on either face, r²SCAN (in some cases r²SCAN+rVV10) had the right sign in 12 of 13 cases where it lowers a measured adhesion, and in 6 of 11 where it raises one (3 of 11 before we found values on oxides' faces unsound, and stopped counting them). With the guest kept on the wire's face those were 9 of 13 and 9 of 11. Most of the measurements are loose, and a bare face can be far more reactive than a real one.", "doubts": ["Some of these results are doubtful; see the notes after them."], "with_the_guest_on_the_face_of_the_wire": {"form": "in place of Cu, 0.4 Å beyond the outermost plane of the face of Cu", "r²SCAN": {"site_without_the_guest": {"neighbours": "9 Cu at a mean 2.52 Å"}, "guest_off_that_site_A": 0.44, "guest_to_neighbours_A": {"Cu": [2.64, 2.64, 2.64, 2.64, 2.64, 2.64, 2.84, 2.84, 2.84]}, "largest_move_of_the_host_A": 0.08, "guest_Bader_charge_e": 1.45, "change_in_work_function_eV": -0.43, "segregation_energy_eV": -0.38}, "change_in_work_of_separation_eV_per_guest": {"r²SCAN": 2.7, "PBEsol": 2.68, "RPBE": 3.08}, "at_this_coverage": {"r²SCAN": {"J_m2": 0.65, "percent_of_the_clean_work": 27.4}}, "agreement": "The methods agree on the sign. In r²SCAN, PBEsol and RPBE it raises the work of this parting, which isn't the easiest. They span 0.40 eV, or 13% of the largest."}, "with_the_guest_on_the_face_of_the_other_material": {"form": "added, 1.3 Å beyond the outermost plane of the face of TaN", "r²SCAN": {"guest_to_neighbours_A": {"N": [1.98, 1.98, 1.98]}, "largest_move_of_the_host_A": 0.16, "guest_Bader_charge_e": 2.06, "change_in_work_function_eV": -3.33, "segregation_energy_eV": -4.6}, "change_in_work_of_separation_eV_per_guest": {"r²SCAN": -1.51, "PBEsol": -1.3, "RPBE": -0.5}, "at_this_coverage": {"r²SCAN": {"J_m2": -0.36, "percent_of_the_clean_work": -15.3}}, "agreement": "The methods agree on the sign. In r²SCAN, PBEsol and RPBE it lowers the work of separation of the interface. They span 1.01 eV, or 67% of the largest."}, "notes_on_the_results": {"doubts": ["So its faces are metastable, and the value of a guest that disturbs them is unsure by up to about 1.1 eV."]}}, "structure": {"about": "The lowest form at the interface, relaxed in r²SCAN, in Å, from the guest outwards. The interface is normal to z.", "cell": [[7.585, 4.379, 0.0], [-7.585, 4.379, 0.0], [0.0, 0.0, 23.935]], "atoms": "Zr 0.00 0.00 0.00; N 1.61 0.11 1.31; N -0.92 -1.35 1.30; N -0.91 1.55 1.27; Cu -1.27 2.19 -0.56; Cu -2.62 -0.08 -0.51; Cu 2.65 -0.07 -0.43; Cu -1.23 -2.35 -0.44; Cu 1.40 2.25 -0.52; Cu 1.38 -2.38 -0.52; Cu -1.19 0.56 -2.50; Cu 1.37 0.58 -2.46; Cu 0.10 -1.64 -2.47; Ta 0.75 -1.34 2.59; Ta 0.75 1.61 2.54; Ta -1.80 0.14 2.54; N 1.58 -2.77 1.33; N 1.58 3.06 1.28; N -3.47 0.14 1.27; Cu 0.10 2.74 -2.51; Cu -2.40 -1.62 -2.49; Cu 2.60 -1.61 -2.49; Ta 3.28 0.14 2.55; Ta -1.79 -2.79 2.54; Cu 0.06 4.30 -0.39; N 1.58 0.15 4.03; Ta -1.78 3.05 2.51; Cu -3.75 2.13 -0.44; N -0.95 -1.31 4.02; N -0.95 1.60 4.01; Cu 3.89 2.05 -0.50; Cu -2.46 2.76 -2.52; N 4.11 -1.32 1.28; Cu -3.74 0.59 -2.49; Cu 2.68 2.75 -2.51; N 4.12 1.59 1.33; Cu 3.92 0.54 -2.45; Cu 0.14 1.21 -4.54; Cu -1.12 -0.98 -4.54; Cu 1.39 -0.97 -4.54; Cu -4.97 -0.10 -0.23; N 1.58 -2.78 4.02; Cu 5.13 -0.12 -0.20; Ta -4.31 -1.32 2.50; Ta -4.31 1.60 2.50; N 1.58 3.07 4.00; Cu -2.41 1.21 -4.56; N -3.48 0.15 4.00; Cu 2.68 1.21 -4.54; Cu 0.13 -3.18 -4.51; Ta 0.73 -1.30 5.44; Ta 0.73 1.62 5.43; Ta -1.80 0.16 5.43; Cu -1.13 3.40 -4.54; Cu 1.41 3.39 -4.54; N 4.11 -1.31 4.00; Cu -3.64 -0.97 -4.55; N 4.10 1.61 4.01; Cu 3.92 -0.98 -4.55; Ta 3.26 0.16 5.43; Ta -1.80 -2.76 5.43; Ta -1.80 3.07 5.42; Cu 0.17 -0.32 -6.59; Cu -6.22 0.50 -2.45; N 6.64 0.14 1.29; Cu -4.94 1.21 -4.54; Cu 6.41 0.53 -2.43; Cu -1.09 1.87 -6.60; Cu 5.20 1.21 -4.51; Cu 1.44 1.87 -6.58; Cu -2.35 -0.32 -6.59; N 1.57 0.17 6.85; N -0.96 -1.29 6.85; Ta -4.33 -1.30 5.42; N -0.96 1.62 6.84; Cu -1.09 -2.52 -6.57; Ta -4.33 1.62 5.42; Cu 2.70 -0.32 -6.58; Cu 1.43 -2.51 -6.59; Ta -6.85 0.14 2.51; N 1.57 -2.76 6.84; N 1.57 3.09 6.84; N -3.49 0.17 6.84; Cu 0.18 4.05 -6.58; N 6.63 0.14 4.01; Cu -3.63 1.87 -6.60; Cu 3.97 1.87 -6.59; N 4.09 -1.30 6.84; N 4.09 1.63 6.84; Cu -4.88 -0.32 -6.59; Cu 5.23 -0.32 -6.59; Ta 0.71 -1.28 8.33; Ta 0.72 1.64 8.33; Ta -1.82 0.17 8.33; Cu -1.06 0.33 -8.64; Ta -6.86 0.15 5.42; Cu 1.48 0.33 -8.62; Cu 0.21 -1.85 -8.65; Ta 3.24 0.17 8.33; Ta -1.81 -2.74 8.33; Cu 0.22 2.52 -8.64; Ta -1.82 3.10 8.33; Cu -2.31 -1.86 -8.64; Cu 2.74 -1.86 -8.65; Cu -2.32 2.53 -8.65; Cu -3.58 0.33 -8.62; Cu 2.74 2.53 -8.65; Ta -4.35 -1.28 8.33; Cu 4.00 0.33 -8.64; N 6.62 0.16 6.84; Ta -4.34 1.64 8.33; N -0.97 1.64 9.48; N -0.97 -1.28 9.59; N 1.56 0.18 9.59; N 1.56 -2.74 9.48; N 1.56 3.10 9.59; N -3.50 0.18 9.59; N 4.08 1.64 9.48; N 4.08 -1.28 9.59; Cu -6.11 0.33 -8.64; Cu 0.26 0.96 -10.66; Ta -6.87 0.17 8.33; Cu 6.53 0.33 -8.62; Cu -1.01 -1.21 -10.74; Cu 1.53 -1.19 -10.69; Cu -2.30 0.99 -10.68; Cu 2.76 0.99 -10.68; Cu 0.32 -0.60 11.15; Cu -1.00 3.19 -10.68; Cu 0.23 -3.39 -10.67; Cu 1.51 3.17 -10.74; Cu -3.53 -1.19 -10.68; Cu 1.50 1.64 11.15; Cu -2.21 -0.51 11.15; Cu -0.97 1.64 11.35; Cu 2.85 -0.51 11.15; Cu -1.03 -2.74 11.15; Cu 4.04 -1.21 -10.74; N 6.61 0.18 9.59; Cu -4.80 0.96 -10.66; Cu 1.56 -2.74 11.35; Cu 0.32 3.87 11.15; Cu -3.56 1.64 11.15; Cu 5.31 0.96 -10.66; Cu -4.74 -0.60 11.15; Cu 4.08 1.64 11.35; Cu 5.37 -0.60 11.15"}, "notes_on_the_results": {"doubts": ["A form that counts at the interface moves three or more of the host's atoms by over 0.6 Å in this narrow cell, so its energy may depend on the coverage. ", "In its lowest form at the interface the two sides have sheared by 0.4 Å, which one atom couldn't do to a wide interface, so its energy depends on the cell's coverage."]}, "run_times": ["relaxations with the learned potential PET-MAD, which propose the guest's sites, 3 runs (108 to 147 atoms): 88 to 220 s each on 16 vCPUs (AMD EPYC).", "r²SCAN relaxation, 9 runs (108 to 147 atoms): 95 to 2,344 s each on 8 vCPUs (AMD EPYC, Intel Xeon).", "r²SCAN single point, with a search for lower electronic states, in the DFT code, 2 runs (108 to 147 atoms): 36 to 69 s each on one H200.", "r²SCAN single point, with a search for lower electronic states, in the DFT code, 5 runs (108 to 147 atoms): 699 to 3,264 s each on 16 vCPUs (AMD EPYC 9755, Intel Xeon).", "PBEsol stresses of the perfect crystal, for its lattice, in the DFT code (1 atoms): 4 s on 16 vCPUs (AMD EPYC).", "PBEsol single point, with a search for lower electronic states, in the DFT code, 3 runs (108 to 147 atoms): 367 to 2,100 s each on 16 vCPUs (AMD EPYC, Intel Xeon).", "PBEsol single point, with a search for lower electronic states, in the DFT code, 3 runs (108 to 147 atoms): 22 to 58 s each on one H200.", "RPBE stresses of the perfect crystal, for its lattice, in the DFT code (1 atoms): 5 s on 16 vCPUs (AMD EPYC).", "RPBE single point, with a search for lower electronic states, in the DFT code, 3 runs (108 to 147 atoms): 314 to 1,341 s each on 16 vCPUs (AMD EPYC, Intel Xeon).", "RPBE single point, with a search for lower electronic states, in the DFT code (108 atoms): 30 s on one H100.", "RPBE single point, with a search for lower electronic states, in the DFT code, 2 runs (147 atoms): 35 to 98 s each on one H200.", "r²SCAN relaxation, in which at least one calculation stopped for want of memory: 234 s on 8 vCPUs (AMD EPYC).", "r²SCAN relaxation (147 atoms): 21 s on one H200.", "r²SCAN relaxation, 5 runs (147 to 148 atoms): 459 to 1,709 s each on 16 vCPUs (AMD EPYC, Intel Xeon).", "r²SCAN single point, with a search for lower electronic states, in the DFT code (147 atoms): 184 s on one H100.", "r²SCAN single point, with a search for lower electronic states, in the DFT code, in which at least one calculation stopped for want of memory, 2 runs (147 to 148 atoms): 2,633 to 3,440 s each on 16 vCPUs (AMD EPYC).", "r²SCAN single point, with a search for lower electronic states, in the DFT code, 2 runs (147 to 148 atoms): 2,303 to 2,805 s each on 32 vCPUs (AMD EPYC, Intel Xeon).", "PBEsol single point, with a search for lower electronic states, in the DFT code, 2 runs (147 to 148 atoms): 730 to 1,109 s each on 32 vCPUs (AMD EPYC, Intel Xeon).", "RPBE single point, with a search for lower electronic states, in the DFT code, 2 runs (147 to 148 atoms): 1,607 s each on 32 vCPUs (AMD EPYC, Intel Xeon)."]}